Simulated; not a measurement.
{"formula": "RhZr2Te4", "space_group": "C2/m", "property": "Bader charges", "method": {"name": "r²SCAN+rVV10, with Bader's analysis of the density", "program": "our DFT code", "known_error": "In our tests on over 100 crystals, our DFT code's and VASP's mean charges of an element differed by 0.01 e in the median, and by about 0.3 e at most, in perchlorates, where our DFT code's match a calculation with all the electrons."}, "notes": ["Sites are numbered by element in the order of the structure's list, and are given only where an element's atoms differ by 0.05 e or more.", "A Bader charge is not an oxidation state: in a salt it's usually smaller, and in an alloy it also counts how the atoms share the space.", "Our own script averages the atoms' charges, and gives any maximum of the density on a bond between two like atoms of a non-metal or metalloid to those atoms.", "Electrons between the atoms, as in an electride, count as an atom's unless the density has a maximum there.", "The values leave out spin–orbit coupling."], "structure": {"cell": {"a": 14.613, "b": 3.962, "c": 6.794, "beta": 116.84}, "sites": [["Rh", "2a", 0, 0, 0], ["Zr", "4i", 0.2519, 0, 0.2623], ["Te", "4i", 0.1091, 0, 0.4482], ["Te", "4i", 0.385, 0, 0.05]], "relaxed_in": "r²SCAN+rVV10", "starting_structure": "a calculated one from the Alexandria database"}, "values": {"mean_charges_e": {"Rh": -0.19, "Zr": 1.6, "Te": -0.75}, "charges_of_unlike_sites_e": {"Te1": -0.8, "Te2": -0.71}, "mean_basin_volumes_Å3": {"Rh": 17.8, "Zr": 15.4, "Te": 31.8}}, "ground_state": {"method": "r²SCAN+rVV10", "program": "our DFT code", "energy_above_hull_meV_per_atom": 65, "magnetic_order": "none"}, "run_times": {"this_property": ["Our DFT code, r²SCAN+rVV10 single point with Bader charges (7 atoms, 512 k-points): 20 s on 16 vCPUs (AMD EPYC)."]}}